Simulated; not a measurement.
{"property": "XPS core-level shifts at a defect", "host": "4H-SiC", "formula": "SiC", "space_group": "P6_3mc", "defect": "S on a site of C next to an interstitial F", "symbol": "S_C–F_i(-1)", "charge": -1, "series": ["Core-level shifts of S in 4H-SiC", "Core-level shifts of F in 4H-SiC", "Core-level shifts of the host's atoms around a guest on a site of C next to an interstitial F in 4H-SiC"], "method": "Every value is calculated by DFT, and not measured, in the plane-wave PAW program VASP 6.6.1. The cell has 160 sites, on a lattice from r²SCAN in our DFT code, with one mean-value k-point, a cutoff of 410 eV and the PAW files C, F, S_GW and Si_GW. The start is the lowest state of this charge in an earlier search of many sites, shapes and spins, in r²SCAN and HSE06. Its relaxation is in the meta-GGA r²SCAN, as a closed shell. That state's bonds, charges and core levels are used to choose at most three atoms, within 5.5 Å of the defect. On that structure, r²SCAN, the screened hybrid HSE06 and the GGA PBEsol give each one's binding energy as the difference of two total energies (ΔSCF), without and with a whole core hole. Its electron leaves the cell, the valence electrons relax, and the atoms and the other core electrons are held. The hole has no spin, and there is no spin–orbit coupling. Such an energy holds a constant of the PAW file, so only its shift is given, from a reference in the same supercell. Our own code aligns each cell with the perfect one by its far atoms' core levels, and takes out the potential of a charged defect's images, as Kumagai and Oba's point charges (Phys. Rev. B 89, 195205) in the crystal's calculated static permittivity. Bader charges are from critic2, with the smooth valence density summed in the whole density's basins, so they can differ from all-electron ones. The warm-ups start from neutral atoms' density, which in a charged cell draws a harmless warning from VASP's mixer (BRMIX).", "definitions": "A positive shift is to a higher binding energy. It's that between two peaks of one sample, with one Fermi level, in the limit of few defects. A defect that moves the Fermi level also moves all the peaks together, which isn't counted. A charged defect's own potential is counted, with no screening by free carriers or by a nearby defect of the other sign. The initial-state part is from the Kohn–Sham core level in the ground state, and the screening part is the rest, which is negative where the electrons screen the hole better than at the reference. The final state is the one that an SCF with a closed shell reached, and there are no satellites, widths or intensities. Few atoms lie beside a dilute defect, so a shift doesn't show that its peak could be seen. A small v is a vacancy.", "lab_check": "This method missed its lab check, whose mark was a mean miss of 25%. On 36 shifts of a host's atom with one or two known bonds changed, r²SCAN's mean miss was 0.63 eV, or 56% of the measured shifts' mean size (59% in HSE06 and 52% in PBEsol). Of the 34 that were measured at 0.3 eV or more, it gave 33 the right sign and 1 almost no shift, but it gave the smaller shift of Si–H in silicon the wrong sign. All are lines of O, C, Si, Ge or As, so no metal's line was checked, and none was measured at a lone defect in a bulk crystal. They are of the same bond at a surface, at an interface or in a film, where its strain, screening and charge differ. Our shift was too large in 13 of the 14 where our defect was charged (mostly O–H), and too small in 15 of the 22 where it was neutral. On 6 shifts between two forms of a guest, mostly in heavily doped or implanted samples, r²SCAN's mean miss was 2.55 eV (89%), with every sign right. Most of that miss is from two shifts in SiO₂ between forms of opposite charge, which it made about 2.5 times too large.", "known_error": "In our tests in r²SCAN, a cell about twice as large moved 35 shifts at 16 charged defects by a mean 0.02 eV (1.5% of their mean size) and at most 0.08, and 12 shifts at 6 neutral ones by a mean 0.04 eV (6%) and at most 0.15, at a deep defect in silicon. A cutoff of 600 eV with harder PAW files for the light elements moved 20 shifts by a mean 0.01 eV (0.7%). Like atoms' core levels in the perfect cells differ by up to 0.04 eV, and mostly by under 0.01, so a shift of under 0.1 eV means little. Searching 61 defects again, with three times the random moves, found a lower state at 7 of their 183 stable charges (4%).", "notes": ["In our tests on a few gas molecules, the frozen core of this PAW file for S made S 2p shifts about 6% larger than all-electron ΔSCF's in PySCF.", "In our tests on a few gas molecules, the frozen core of this PAW file for Si made Si 2p shifts about 10% larger than all-electron ΔSCF's in PySCF with bonds to F or Cl, and about 20% with bonds to O."], "lines": [{"line": "S 2p", "atom": "S1", "which": "the defect's own S", "neighbours_in_r²SCAN": "4 Si at 2.20 to 2.30 Å and 1 F at 2.32 Å", "Bader_charge_in_r²SCAN_e": -1.5, "against": "the line of S_C(+2) in the same crystal", "shift_eV": {"r²SCAN": -1.97, "HSE06": -1.98, "PBEsol": -1.88}, "agreement_between_methods": "The three methods agree on the sign. They span 0.10 eV, or 5% of their mean size.", "parts_in_r²SCAN_eV": {"initial_state": -1.84, "screening": -0.13}, "alignment_and_images_included_in_r²SCAN_eV": -0.9, "reference_sites_in_r²SCAN": [{"neighbours": "4 Si at 2.18 to 2.19 Å", "Bader_charge_e": -1.59}]}, {"line": "F 1s", "atom": "F2", "which": "the defect's own F", "neighbours_in_r²SCAN": "3 Si at 1.88 to 1.93 Å, 5 C at 2.29 to 2.35 Å and 1 S at 2.32 Å", "Bader_charge_in_r²SCAN_e": -0.96, "against": "the line of F_C(+1) in the same crystal", "shift_eV": {"r²SCAN": -2.64, "HSE06": -2.67, "PBEsol": -2.46}, "agreement_between_methods": "The three methods agree on the sign. They span 0.21 eV, or 8% of their mean size.", "parts_in_r²SCAN_eV": {"initial_state": -2.61, "screening": -0.03}, "alignment_and_images_included_in_r²SCAN_eV": -0.49, "reference_sites_in_r²SCAN": [{"neighbours": "2 Si at 1.79 to 1.80 Å", "Bader_charge_e": -0.99}]}, {"line": "Si 2p", "atom": "Si10", "which": "the Si whose bonds the defect changes most, or one of several such, which is on or near a site of its own, 2.3 Å from the nearest part of the defect", "neighbours_in_r²SCAN": "3 C at 1.85 to 1.86 Å, 1 S at 2.30 Å and 3 Si at 2.53 to 2.55 Å", "Bader_charge_in_r²SCAN_e": 2.09, "against": "the line of Si on the same kind of site in the perfect crystal", "shift_eV": {"r²SCAN": -1.2, "HSE06": -1.27, "PBEsol": -1.04}, "shift_from_the_mean_line_of_all_its_sites_eV": {"r²SCAN": -1.22, "HSE06": -1.29, "PBEsol": -1.06}, "agreement_between_methods": "The three methods agree on the sign. They span 0.23 eV, or 20% of their mean size.", "parts_in_r²SCAN_eV": {"initial_state": -0.72, "screening": -0.48}, "alignment_and_images_included_in_r²SCAN_eV": -0.13, "reference_sites_in_r²SCAN": [{"is_this_atom's": true, "share": 0.5, "neighbours": "4 C at 1.88 to 1.89 Å", "Bader_charge_e": 2.74, "shift_from_the_mean_eV": -0.02}, {"share": 0.5, "neighbours": "4 C at 1.89 to 1.90 Å", "Bader_charge_e": 2.73, "shift_from_the_mean_eV": 0.02}]}], "structure_in_r²SCAN": {"shape": "One S lies on a 4-fold site of C, with 4 Si at 2.20 to 2.30 Å and 1 F at 2.32 Å. One F lies between the sites, with 3 Si at 1.88 to 1.93 Å, 5 C at 2.29 to 2.35 Å and 1 S at 2.32 Å. Those two atoms are 2.32 Å apart. Of the host's other atoms, these have drawn together: Si–Si from 3.08 to 2.53 Å, Si–Si from 3.08 to 2.53 Å and Si–Si from 3.08 to 2.55 Å. The site of C that holds S is of kind 1 of 2, which has 4 Si at 1.88 to 1.90 Å in the perfect crystal.", "largest_force_eV_per_Å": 0.02, "triplet_above_the_closed_shell_at_this_structure_and_k_point_eV": 0.7, "nearest_and_most_shifted_atoms": {"columns": "atom, x, y and z (Å from the defect's middle), Bader charge (e), and initial-state shift (eV; C 1s, F 1s, S 2p and Si 2p) from its own site in the perfect crystal, or for one of the defect's own atoms from its reference", "rows": ["S1 0.005 0.948 0.671 -1.50 -1.84", "F2 -0.005 -0.948 -0.671 -0.96 -2.61", "Si3 -0.002 0.704 -1.560 +2.74 +0.51", "Si4 -1.531 -1.913 -1.356 +2.75 +0.04", "Si5 1.525 -1.914 -1.353 +2.75 +0.04", "Si6 1.743 -0.268 1.263 +2.68 +0.26", "Si7 -1.744 -0.263 1.260 +2.69 +0.31", "C8 -1.615 -1.989 0.588 -2.67 -0.16", "C9 1.610 -1.987 0.586 -2.68 -0.20", "Si10 -0.003 3.127 1.414 +2.09 -0.72", "C11 -1.629 -0.113 -2.074 -2.70 -0.47", "C12 1.622 -0.116 -2.078 -2.70 -0.45", "C13 -0.003 -2.871 -2.023 -2.70 -0.53", "Si14 0.002 -2.831 1.185 +2.71 -0.09", "C15 0.000 2.509 3.160 -2.81 -0.47", "C16 -1.603 3.426 0.512 -2.79 -0.37", "Si17 3.124 -2.855 1.201 +2.75 -0.46", "C18 3.103 -4.600 0.561 -2.73 -0.45"]}, "references": {"F_C(+1)": "One F lies 0.86 Å from a 4-fold site of C, with 2 Si at 1.79 to 1.80 Å. The site of C that holds F is of kind 2 of 2, which has 4 Si at 1.89 Å in the perfect crystal.", "S_C(+2)": "One S lies on a 4-fold site of C, with 4 Si at 2.18 to 2.19 Å. The site of C that holds S is of kind 1 of 2, which has 4 Si at 1.88 to 1.90 Å in the perfect crystal."}, "primitive_cell_Å": ["3.0779 0.0000 0.0000", "-1.5390 2.6655 0.0000", "0.0000 0.0000 10.0772"], "supercell_matrix": [[0, 4, 0], [2, -1, -1], [-5, -2, 0]], "nearest_image_Å": 12.3}, "run_times": ["r²SCAN relaxation in VASP, with core levels and a triplet's single point, 3 runs (160 to 161 atoms): 292 to 634 s each on 16 vCPUs (AMD EPYC).", "r²SCAN relaxation of the perfect cell in VASP, with core levels and Bader charges (160 atoms): 369 s on 16 vCPUs (AMD EPYC).", "r²SCAN single point in VASP, and its Bader charges in critic2, 4 runs (160 to 161 atoms): 179 to 278 s each on 16 vCPUs (AMD EPYC, Intel Xeon).", "r²SCAN single points without a core hole and with each, in VASP, from a semilocal warm-up, 5 runs (160 to 161 atoms): 341 to 752 s each on 16 vCPUs (AMD EPYC).", "HSE06 single point without a core hole, in VASP, from a semilocal warm-up, 4 runs (160 to 161 atoms): 336 to 710 s each on 16 vCPUs (AMD EPYC, Intel Xeon).", "HSE06 single point with a core hole, in VASP, from a semilocal warm-up, 9 runs (160 to 161 atoms): 397 to 1,058 s each on 16 vCPUs (AMD EPYC).", "PBEsol single points without a core hole and with each, in VASP, from a semilocal warm-up, 5 runs (160 to 161 atoms): 191 to 391 s each on 16 vCPUs (AMD EPYC).", "PBEsol single point without a core hole, in VASP, from a semilocal warm-up (160 atoms): 72 s on 16 vCPUs (AMD EPYC)."]}